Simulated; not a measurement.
{"formula": "Ca2La3N4", "space_group": "C2/m", "property": "relaxed structure and formation energy", "method": {"name": "r²SCAN", "program": "dft", "known_error": "On compounds other than oxides and halides in our tests, it missed measured formation enthalpies by 0.06 eV per atom and volumes by 1.6% on average. Its competing phases and elements may have used any of our builds. Put on one zero, their energies agreed within 0.13 meV per atom in nine of ten, but about one magnetic run in fifty ended in another state."}, "notes": ["A learned potential took the relaxation's first steps, and DFT finished it. No distortion of lower symmetry was looked for, except any that an order of spins or orbitals brings, so the crystal may be unstable against one.", "A label such as La1 counts that element's sites, in the structure's order.", "The formation energy is relative to fcc Ca, double hcp La and N₂ molecules.", "Our list of phases has no other structure of this formula, so none was compared.", "Its gap is called direct or indirect in the zone of the magnetic cell, which is twice as large as the crystal's primitive cell and folds its bands.", "r²SCAN can choose the wrong magnetic order, or give one to a crystal that really has none."], "values": {"formation_energy_eV_per_atom": -1.301, "energy_above_hull_meV_per_atom": 19, "cohesive_energy_eV_per_atom": 5.2, "band_gap_eV": 0.28, "gap_is_direct": false, "least_direct_gap_eV": 0.38, "density_g_per_cm3": 5.12, "volume_Å3_per_atom": 19.93, "magnetic_order": "antiferromagnetic", "kind_of_order_is_decided_in_this_method": true, "net_moment_μB_per_formula_unit": 0.0, "dimensions_of_bonding": 3, "is_polar": false, "nearest_neighbours_Å": {"La–N": 2.44, "Ca–N": 2.47}, "neighbours": {"Ca": "4 N (2 at 2.47, 1 at 2.51 and 1 at 2.71 Å) [CaN₄, with angles of 94, 96, 97 and 164°]", "La1": "6 N (2 at 2.58 and 4 at 2.65 Å), 4 Ca at 3.55 Å and 8 La (4 at 3.69, 2 at 3.72 and 2 at 3.78 Å) [LaN₆ octahedron, angles 87 to 93°]", "La2": "5 N (1 at 2.44, 2 at 2.61 and 2 at 2.65 Å), 1 Ca at 3.47 Å and 7 La at 3.66 to 3.78 Å", "N1": "3 Ca (2 at 2.47 and 1 at 2.51 Å) and 3 La (1 at 2.58 and 2 at 2.61 Å)", "N2": "5 La (1 at 2.44 and 4 at 2.65 Å) and 1 Ca at 2.71 Å"}, "shortest_distances_of_other_pairs_Å": {"Ca–Ca": 3.33}, "lowest_mixture_of_other_formulas": [{"formula": "LaN", "space_group": "I4mm", "share_of_atoms": 0.667, "formation_energy_eV_per_atom": -1.531, "structure_is_from": "our own calculations"}, {"formula": "Ca2N", "space_group": "R-3m", "share_of_atoms": 0.333, "formation_energy_eV_per_atom": -0.897, "structure_is_from": "the Materials Project"}], "energy_above_that_mixture_meV_per_atom": 19}, "structure": {"cell": {"a": 12.463, "b": 3.716, "c": 9.128, "beta": 121.96}, "sites": [["Ca", "4i", 0.3793, 0, 0.6129], ["La", "2a", 0, 0, 0], ["La", "4i", 0.1994, 0, 0.8007], ["N", "4i", 0.2062, 0, 0.3], ["N", "4i", 0.3919, 0, 0.0876]], "relaxed_in": "r²SCAN", "before_relaxation": {"source": "a calculated one from the Alexandria database", "space_group": "C2/m", "cell": {"a": 12.48, "b": 3.727, "c": 9.149, "beta": 122.18}, "sites": [["Ca", "4i", 0.3795, 0, 0.6133], ["La", "2a", 0, 0, 0], ["La", "4i", 0.1994, 0, 0.8015], ["N", "4i", 0.2058, 0, 0.2997], ["N", "4i", 0.3903, 0, 0.0856]]}}, "notes_on_the_results": {"notes": ["The hull is built from a list of measured and predicted phases of these elements, in the same method. Most of those were relaxed by a learned potential and then loosely by DFT, which in a few left the potential's cell as it was. Unlike the crystal, the competing phases and elements weren't searched for opposed orders of spins that no one atom holds, which could lower some of them.", "The LaN in the mixture lies 12 meV per atom below a measured form, which is in space group Fm-3m (COD 1537959).", "The relaxed crystal is itself among the listed phases, one from Alexandria.", "Each spin is spread over several atoms or lies between them. The spin density's absolute value adds up to 0.75 μB per formula unit, and the moments within atomic spheres, without their signs, to 0.08. The state that counts as parallel spins has a net moment of 0.96 μB per formula unit."]}, "run_times": {"relaxation_and_ground_state": ["The learned potential PET-MAD, first guess at the structure, which DFT may not use (9 atoms): 9 s on 4 vCPUs (Intel Xeon).", "r²SCAN single point, 17 runs: from 15 s (9 atoms, 200 k-points, light settings) to 44 s (18 atoms, 60 k-points, spin-polarised, light settings) on 4 vCPUs, summing to 8.0 min.", "r²SCAN single point, 9 runs: from 9 s (9 atoms, 200 k-points, spin-polarised, light settings) to 1.7 min (18 atoms, 288 k-points, spin-polarised) on 16 vCPUs, summing to 6.1 min.", "r²SCAN relaxation, 3 runs: from 14 s (9 atoms, 240 k-points, 5 steps) to 52 s (18 atoms, 120 k-points, spin-polarised, 5 steps) on 16 vCPUs, summing to 84 s.", "r²SCAN single point with band energies, 3 runs (18 atoms, 288 k-points, spin-polarised): from 80 s (bands at 53 k-points) to 3.9 min (bands at 211 k-points) on 16 vCPUs (Intel Xeon), summing to 8.1 min.", "Together these used 4.7 vCPU-hours."]}}